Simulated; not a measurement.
{"formula": "SnGe3I8", "space_group": "R-3m", "property": "orbital make-up of the electronic states", "method": {"name": "r²SCAN+rVV10, with Löwdin's projections of the states", "program": "our DFT code", "known_error": "In our tests on 61 crystals, our DFT code and VASP agreed within 0.05 eV on a centre and 1 point on a share nine times in ten, but another choice of orbitals often changes a share by 10 to 60% of itself, and typically moves a centre by 0.1 eV, or by 0.3 for an early metal's d and 0.7 for a metal's p."}, "notes": ["Our DFT code projects the states on free atoms' orbitals, made orthogonal by Löwdin's method, and our own script averages over energy, so counts and shares are approximate.", "A shell's centre is the mean energy of the middle 80% of its filled states, over all its element's atoms, and its marks are the means around their 10% and 90% points. Its count includes its share of the bonds, so a formally empty shell has one too.", "Energies are from the valence-band top, and states are counted down to −17 eV. A shell may have gaps between its marks, so its centre is a mean and needn't be a level. Weight in a distant band can pull a mark far out, and the centre too.", "The shares of the highest filled and the lowest empty state are means over any states that are degenerate with them. Those within 0.3 eV can differ, since a flatter band nearby can outweigh that state.", "The rest of the states lies in shells that aren't named, such as most elements' outer s, or in no orbital, as between the atoms.", "These states are calculated without spin–orbit coupling, which would split I 5p and Sn 5p.", "The remaining notes are on the crystal's structure and ground state.", "The gap of a halide in r²SCAN+rVV10 is typically 25 to 35% too narrow, by our tests."], "values": {"filled_shells": {"Sn 5s": {"electrons_per_atom": 2.0, "centre_eV": -5.27, "lower_mark_eV": -8.0, "upper_mark_eV": -0.1}, "Sn 5p": {"electrons_per_atom": 1.7, "centre_eV": null, "lower_mark_eV": null, "upper_mark_eV": -1.9}, "Ge 4s": {"electrons_per_atom": 2.0, "centre_eV": -6.77, "lower_mark_eV": -9.5, "upper_mark_eV": -0.7}, "Ge 4p": {"electrons_per_atom": 1.9, "centre_eV": null, "lower_mark_eV": null, "upper_mark_eV": -2.1}, "I 5p": {"electrons_per_atom": 5.1, "centre_eV": -2.24, "lower_mark_eV": -4.4, "upper_mark_eV": -0.8}}, "shares_within_0.3_eV_of_the_valence_band_top_percent": {"I 5p": 74, "Sn 5s": 20, "Ge 4s": 4, "Ge 4p": 1, "the rest": 1}, "shares_within_0.3_eV_of_the_conduction_band_bottom_percent": {"Ge 4p": 67, "I 5p": 12, "Sn 5p": 8, "the rest": 14}, "shares_of_the_highest_filled_state_percent": {"I 5p": 74, "Sn 5s": 23, "Ge 4s": 1, "Ge 4p": 1, "the rest": 1}, "shares_of_the_lowest_empty_state_percent": {"Ge 4p": 70, "Sn 5p": 8, "I 5p": 5, "the rest": 17}}, "structure": {"cell": {"a": 8.58, "c": 20.95}, "sites": [["Sn", "3a", 0, 0, 0], ["Ge", "9e", 0.5, 0, 0], ["I", "6c", 0, 0, 0.2507], ["I", "18h", 0.1597, 0.8403, 0.5813]], "relaxed_in": "r²SCAN+rVV10", "starting_structure": "a calculated one from the Alexandria database"}, "ground_state": {"method": "r²SCAN+rVV10", "program": "our DFT code", "energy_above_hull_meV_per_atom": 9, "magnetic_order": "none"}, "notes_on_the_results": {"notes": ["Part of Sn 5p lies far down, among the s bands, which pull its lower mark down to −12.0 eV, and can pull its centre too, which comes out at −3.92 eV, so neither is given as a value.", "Part of Ge 4p lies far down, among the s bands, which pull its lower mark down to −11.1 eV, and can pull its centre too, which comes out at −3.90 eV, so neither is given as a value.", "The remaining notes are on the crystal's structure and ground state.", "The crystal's relaxation began in space group C2/m with 12 atoms in the primitive cell, and ended within 0.03 Å of the higher symmetry of space group R-3m."]}, "run_times": {"this_property": ["Our DFT code, r²SCAN+rVV10 single point with density of states (12 atoms, 4×4×4 k-mesh, 8×8×8 k-mesh for the density of states): 29 s on 16 vCPUs (AMD EPYC)."]}}